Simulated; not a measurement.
{"formula": "BaAgScTe3", "space_group": "P2_1/m", "property": "relaxed structure and formation energy", "method": {"name": "r²SCAN+rVV10", "program": "dft", "known_error": "On compounds with a large volume per atom in our tests, it missed measured formation enthalpies by 0.06 eV per atom and volumes by 1.7% on average. Its competing phases and elements may have used one too. Put on one zero, their energies agreed within 0.13 meV per atom in nine of ten, but about one magnetic run in fifty ended in another state."}, "notes": ["A learned potential took the relaxation's first steps, and DFT finished it. No distortion of lower symmetry was looked for, except any that an order of spins or orbitals brings, so the crystal may be unstable against one.", "The values with spin–orbit coupling rest on a further run, with no atom moved. All the others leave it out.", "The hull is built from a list of measured and predicted phases of these elements, in the same method. Most of those were relaxed by a learned potential and then loosely by DFT, which in a few left the potential's cell as it was.", "In our tests the cohesive energies of 22 transition metals missed by 0.4 eV per atom on average, and a compound carries its elements' errors in proportion.", "A label such as Te1 counts that element's sites, in the structure's order.", "r²SCAN+rVV10 puts Cu's and Ag's filled d levels too high, so such a compound's gap is typically 0.6 to 1.1 eV too narrow, and can close.", "With spin–orbit coupling a gap in r²SCAN+rVV10 is usually too narrow, so it needn't be nearer the real one than the gap without."], "caution": "Some of these results are doubtful; see the notes after them.", "values": {"formation_energy_eV_per_atom": -1.366, "energy_above_hull_meV_per_atom": 0, "cohesive_energy_eV_per_atom": 4.22, "band_gap_eV": 0.57, "gap_is_direct": false, "least_direct_gap_eV": 0.63, "density_g_per_cm3": 6.01, "volume_Å3_per_atom": 31.0, "magnetic_order": "none", "formation_energy_with_spin_orbit_eV_per_atom": -1.358, "band_gap_with_spin_orbit_eV": 0.4, "least_direct_gap_with_spin_orbit_eV": 0.47, "dimensions_of_bonding": 3, "is_polar": false, "nearest_neighbours_Å": {"Ag–Te": 2.81, "Sc–Te": 2.92, "Ba–Te": 3.45}, "neighbours": {"Ag": "4 Te (1 at 2.81, 2 at 2.86 and 1 at 2.93 Å) and 2 Ag at 2.90 Å [AgTe₄ tetrahedron, angles 101 to 120°]", "Ba": "7 Te at 3.45 to 3.73 Å [1 more Te at 4.46 Å]", "Sc": "6 Te at 2.92 to 2.97 Å [ScTe₆ octahedron, angles 84 to 100°]", "Te1": "1 Ag at 2.81 Å, 2 Sc at 2.97 Å and 3 Ba (2 at 3.50 and 1 at 3.73 Å)", "Te2": "3 Sc (1 at 2.94 and 2 at 2.96 Å) and 2 Ba at 3.45 Å", "Te3": "3 Ag (2 at 2.86 and 1 at 2.93 Å), 1 Sc at 2.92 Å and 2 Ba at 3.51 Å"}, "shortest_distances_of_other_pairs_Å": {"Ag–Sc": 3.58, "Ag–Ba": 3.79}, "lowest_mixture_of_other_formulas": [{"formula": "BaSc2Te4", "space_group": "Pnma", "share_of_atoms": 0.583, "formation_energy_eV_per_atom": -1.666, "structure_is_from": "the Materials Project"}, {"formula": "BaAg2Te2", "space_group": "Pnma", "share_of_atoms": 0.417, "formation_energy_eV_per_atom": -0.917, "structure_is_from": "the Materials Project"}], "energy_above_that_mixture_meV_per_atom": -12}, "structure": {"cell": {"a": 8.789, "b": 4.396, "c": 10.037, "beta": 106.37}, "sites": [["Ag", "2e", 0.0779, 0.25, 0.0875], ["Ba", "2e", 0.2126, 0.25, 0.7603], ["Sc", "2e", 0.6805, 0.25, 0.6571], ["Te", "2e", 0.104, 0.25, 0.3727], ["Te", "2e", 0.549, 0.25, 0.3536], ["Te", "2e", 0.735, 0.25, 0.9583]], "relaxed_in": "r²SCAN+rVV10", "before_relaxation": {"source": "a calculated one from the Alexandria database", "space_group": "P2_1/m", "cell": {"a": 8.88, "b": 4.431, "c": 10.157, "beta": 106.45}, "sites": [["Ag", "2e", 0.0801, 0.25, 0.0906], ["Ba", "2e", 0.2118, 0.25, 0.7602], ["Sc", "2e", 0.6808, 0.25, 0.6583], ["Te", "2e", 0.1056, 0.25, 0.3739], ["Te", "2e", 0.5489, 0.25, 0.3555], ["Te", "2e", 0.736, 0.25, 0.9578]]}}, "notes_on_the_results": {"notes": ["With a gap as narrow as this crystal's, r²SCAN+rVV10 can put the wrong valley lowest, as it does in Ge.", "Through its 4 Te, Ag shares edges with 2 Ag, 3 Ba and 2 Sc, and corners with 2 Ag (Ag–Te–Ag 101°), 3 Ba and 1 Sc. Through its 7 Te, Ba shares faces with 2 Ba, edges with 3 Ag, 2 Ba and 4 Sc, and corners with 3 Ag and 6 Sc. Through its 6 Te, Sc shares edges with 2 Ag, 4 Ba and 4 Sc, and corners with 1 Ag and 6 Ba.", "The formation energy is relative to fcc Ag, bcc Ba, hcp Sc (ferromagnetic in r²SCAN+rVV10, unlike the real metal; the moments lower that metal by about 40 meV per Sc atom) and trigonal Te.", "Another structure of this formula, one from OQMD in space group Pnma, lies 5 meV per atom below the crystal, which counts as a tie, and has nearly the same volume.", "No moments survive from a start with parallel spins.", "The band gap is indirect, from Γ to the zone-boundary point k = (0, 0, 0.5). The least direct gap lies at Γ. Here k is in the reciprocal axes of the conventional cell."]}, "run_times": {"relaxation_and_ground_state": ["The learned potential PET-MAD, first guess at the structure, which DFT may not use (12 atoms): 13 s on 4 vCPUs (AMD EPYC).", "r²SCAN+rVV10 single point, 2 runs (12 atoms): 14 s (36 k-points) and 28 s (30 k-points, spin-polarised) on 4 vCPUs (AMD EPYC).", "r²SCAN+rVV10 single point, 2 runs (12 atoms): 11 s (120 k-points) and 14 s (144 k-points) on 16 vCPUs (AMD EPYC).", "r²SCAN+rVV10 relaxation (12 atoms, 48 k-points, 6 steps): 16 s on 16 vCPUs (AMD EPYC).", "r²SCAN+rVV10 single point with band energies, 3 runs (12 atoms, 60 k-points): from 9 s (bands at 11 k-points) to 17 s (bands at 113 k-points) on 16 vCPUs (AMD EPYC), summing to 37 s.", "r²SCAN+rVV10+SOC single point with band energies, 2 runs (12 atoms, 36 k-points): 18 s (bands at 13 k-points) and 24 s (with a search for the band edges over many further k-points) on 16 vCPUs (AMD EPYC).", "Together these used 36 vCPU-minutes."]}}